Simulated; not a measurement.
{"formula": "CsHgInBr4", "space_group": "C2/m", "property": "orbital make-up of the electronic states", "method": {"name": "r²SCAN+rVV10, with Löwdin's projections of the states", "program": "our DFT code", "known_error": "In our tests on 61 crystals, our DFT code and VASP agreed within 0.05 eV on a centre and 1 point on a share nine times in ten, but another choice of orbitals often changes a share by 10 to 60% of itself, and typically moves a centre by 0.1 eV, or by 0.3 for an early metal's d and 0.7 for a metal's p."}, "notes": ["Our DFT code projects the states on free atoms' orbitals, made orthogonal by Löwdin's method, and our own script averages over energy, so counts and shares are approximate.", "A shell's centre is the mean energy of the middle 80% of its filled states, over all its element's atoms, and its marks are the means around their 10% and 90% points. Its count includes its share of the bonds, so a formally empty shell has one too.", "Energies are from the valence-band top, and states are counted down to −17 eV. A shell may have gaps between its marks, so its centre is a mean and needn't be a level. Weight in a distant band can pull a mark far out, and the centre too.", "The shares of the highest filled and the lowest empty state are means over any states that are degenerate with them. Those within 0.3 eV can differ, since a flatter band nearby can outweigh that state.", "The empty d shell of Cs isn't projected on, so the other atoms' shares take in part of that weight.", "These states are calculated without spin–orbit coupling, which would split Br 4p, Cs 5p, Hg 5d and In 5p.", "The remaining notes are on the crystal's structure and ground state.", "The gap of a halide in r²SCAN+rVV10 is typically 25 to 35% too narrow, by our tests."], "caution": "Some of these results are doubtful; see the notes after them.", "structure": {"cell": {"a": 15.999, "b": 7.67, "c": 8.998, "beta": 104.41}, "sites": [["Cs", "4i", 0.2008, 0, 0.2116], ["Hg", "4i", 0.5254, 0, 0.8238], ["In", "4i", 0.1411, 0, 0.6682], ["Br", "4i", 0.0389, 0, 0.8397], ["Br", "4i", 0.2895, 0, 0.8575], ["Br", "8j", 0.1255, 0.2661, 0.5016]], "relaxed_in": "r²SCAN+rVV10", "starting_structure": "a calculated one from the Alexandria database"}, "values": {"filled_shells": {"Cs 5p": {"electrons_per_atom": 6.0, "centre_eV": -7.79, "lower_mark_eV": -7.8, "upper_mark_eV": -7.7}, "Hg 5d": {"electrons_per_atom": 10.0, "centre_eV": -4.42, "lower_mark_eV": -4.6, "upper_mark_eV": -4.3}, "In 5s": {"electrons_per_atom": 0.9, "centre_eV": -6.9, "lower_mark_eV": -15.1, "upper_mark_eV": -5.4}, "In 5p": {"electrons_per_atom": 1.5, "centre_eV": null, "lower_mark_eV": null, "upper_mark_eV": -2.8}, "Br 4p": {"electrons_per_atom": 5.4, "centre_eV": -2.46, "lower_mark_eV": -4.2, "upper_mark_eV": -1.6}}, "shares_within_0.3_eV_of_the_valence_band_top_percent": {"Br 4p": 16, "In 5p": 1, "the rest": 83}, "shares_within_0.3_eV_of_the_conduction_band_bottom_percent": {"In 5s": 43, "Br 4p": 36, "In 5p": 1, "the rest": 20}, "shares_of_the_highest_filled_state_percent": {"Br 4p": 21, "In 5p": 1, "the rest": 78}, "shares_of_the_lowest_empty_state_percent": {"In 5s": 41, "Br 4p": 34, "the rest": 24}}, "ground_state": {"method": "r²SCAN+rVV10", "program": "our DFT code", "energy_above_hull_meV_per_atom": 91, "magnetic_order": "none"}, "notes_on_the_results": {"notes": ["Part of In 5p lies far down, among the s bands, which pull its lower mark down to −15.2 eV, and can pull its centre too, which comes out at −6.63 eV, so neither is given as a value.", "The highest energy at which Cs 5p holds most of the states is −7.72 eV, and the next band begins 1.65 eV above that.", "The rest of the states lies in shells that aren't named, such as most elements' outer s, or in no orbital, as between the atoms. At the valence-band top it is so large that the named shells are a poor description. Most metals' empty p shells aren't projected on, so their neighbours' counts and shares take in part of that weight.", "The remaining notes are on the crystal's structure and ground state.", "The crystal's relaxation moved far from the starting structure."]}, "run_times": {"this_property": ["Our DFT code, r²SCAN+rVV10 single point with density of states (14 atoms, 48 k-points, 448-point k-mesh for the density of states): 65 s on 16 vCPUs (Intel Xeon)."]}}